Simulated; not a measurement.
{"formula": "C4H10O6Zn", "space_group": "C2/c", "property": "orbital make-up of the electronic states", "method": {"name": "r²SCAN+rVV10, with Löwdin's projections of the states", "program": "our DFT code", "known_error": "In our tests on 61 crystals, our DFT code and VASP agreed within 0.05 eV on a centre and 1 point on a share nine times in ten, but another choice of orbitals often changes a share by 10 to 60% of itself, and typically moves a centre by 0.1 eV, or by 0.3 for an early metal's d and 0.7 for a metal's p."}, "notes": ["Our DFT code projects the states on free atoms' orbitals, made orthogonal by Löwdin's method, and our own script averages over energy, so counts and shares are approximate.", "A shell's centre is the mean energy of the middle 80% of its filled states, over all its element's atoms, and its marks are the means around their 10% and 90% points. Its count includes its share of the bonds, so a formally empty shell has one too.", "What a shell has below the lowest energy that is counted, as in the 2s bands of N, O and F, is left out, so its count can be short.", "In our tests against measurement (in arXiv:1505.05245 and arXiv:2007.11150), r²SCAN put the d states of Zn and Cd 1.6 to 3.2 eV too high.", "Energies are from the valence-band top, and states are counted down to −12 eV, or −17 for Zn 3d. A shell may have gaps between its marks, so its centre is a mean and needn't be a level. Weight in a distant band can pull a mark far out, and the centre too.", "The shares of the highest filled and the lowest empty state are means over any states that are degenerate with them. Those within 0.3 eV can differ, since a flatter band nearby can outweigh that state.", "The rest of the states lies in shells that aren't named, such as most elements' outer s, or in no orbital, as between the atoms. At the lowest empty state it is so large that the named shells are a poor description. Most metals' empty p shells aren't projected on, so their neighbours' counts and shares take in part of that weight.", "The remaining notes are on the crystal's structure and ground state.", "In a crystal of molecules, the gap in r²SCAN+rVV10 was typically 35 to 45% narrower than by G₀W₀ in our tests."], "structure": {"cell": {"a": 13.796, "b": 5.242, "c": 10.86, "beta": 102.13}, "sites": [["Zn", "4e", 0, 0.1368, 0.25], ["H", "8f", 0.0794, 0.1445, 0.9415], ["H", "8f", 0.101, 0.2766, 0.8186], ["H", "8f", 0.1624, 0.2128, 0.6193], ["H", "8f", 0.1471, 0.4088, 0.4824], ["H", "8f", 0.2475, 0.4601, 0.6116], ["C", "8f", 0.1099, 0.4121, 0.1444], ["C", "8f", 0.1692, 0.4059, 0.5846], ["O", "8f", 0.0638, 0.2257, 0.0845], ["O", "8f", 0.0927, 0.1081, 0.8569], ["O", "8f", 0.1055, 0.4403, 0.2594]], "relaxed_in": "r²SCAN+rVV10", "starting_structure": "a measured one from the Crystallography Open Database"}, "values": {"filled_shells": {"Zn 3d": {"electrons_per_atom": 10.0, "centre_eV": -3.75, "lower_mark_eV": -5.3, "upper_mark_eV": -2.0}, "H 1s": {"electrons_per_atom": 0.5, "centre_eV": -4.86, "lower_mark_eV": -7.8, "upper_mark_eV": -2.7}, "C 2p": {"electrons_per_atom": 2.5, "centre_eV": -4.32, "lower_mark_eV": -6.3, "upper_mark_eV": -2.1}, "O 2p": {"electrons_per_atom": 4.9, "centre_eV": -3.27, "lower_mark_eV": -7.2, "upper_mark_eV": -0.5}}, "shares_within_0.3_eV_of_the_valence_band_top_percent": {"O 2p": 83, "Zn 3d": 11, "C 2p": 2, "H 1s": 2, "the rest": 1}, "shares_within_0.3_eV_of_the_conduction_band_bottom_percent": {"C 2p": 48, "O 2p": 30, "H 1s": 12, "the rest": 10}, "shares_of_the_highest_filled_state_percent": {"O 2p": 82, "Zn 3d": 13, "C 2p": 2, "H 1s": 2, "the rest": 1}, "shares_of_the_lowest_empty_state_percent": {"H 1s": 33, "O 2p": 3, "C 2p": 2, "the rest": 61}}, "ground_state": {"method": "r²SCAN+rVV10", "program": "our DFT code", "energy_above_hull_meV_per_atom": 71, "magnetic_order": "none"}, "notes_on_the_results": {"notes": ["The remaining notes are on the crystal's structure and ground state.", "Its volume ends 7% smaller than in the measured structure from which it began. The calculation leaves out thermal and zero-point expansion."]}, "run_times": {"this_property": ["Our DFT code, r²SCAN+rVV10 single point with density of states (42 atoms, 75 k-points, 864-point k-mesh for the density of states): 1.9 min on 16 vCPUs (Intel Xeon)."]}}